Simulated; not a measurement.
{"formula": "NaCuHfSe2S", "space_group": "Cmcm", "property": "band gap", "method": {"name": "HSE06, without phonons or spin–orbit coupling, but for the values that name the coupling", "program": "dft", "known_error": "In our tests on nine compounds of Cu with an early transition metal, HSE06 was usually too wide, by 0.3 eV on average, and in two such oxides of Ag it was within 0.25."}, "notes": ["The change that spin–orbit coupling makes to the gap is from HSE06 made self-consistent with it.", "Coordinates of k are in the reciprocal axes of the conventional cell."], "structure": {"cell": {"a": 3.785, "b": 13.438, "c": 9.831}, "sites": [["Na", "4c", 0, 0.2611, 0.25], ["Cu", "4c", 0, 0.5306, 0.25], ["Hf", "4a", 0, 0, 0], ["Se", "8f", 0, 0.3641, 0.5534], ["S", "4c", 0, 0.9318, 0.25]], "relaxed_in": "r²SCAN", "starting_structure": "a calculated one from the Open Quantum Materials Database"}, "values": {"band_gap_eV": 1.22, "gap_type": "indirect", "valence_top_at": "Γ", "conduction_bottom_at": "zone-boundary point k = (0, 1, 0)", "least_direct_gap_eV": 1.33, "least_direct_gap_at": "Γ", "band_gap_with_spin_orbit_eV": 1.19, "least_direct_gap_with_spin_orbit_eV": 1.3}, "ground_state": {"method": "r²SCAN", "program": "dft", "energy_above_hull_meV_per_atom": 13, "band_gap_eV": 0.69, "band_gap_with_spin_orbit_eV": 0.68, "magnetic_order": "none"}, "run_times": {"this_property": ["HSE06 single point with band energies (12 atoms, 81 k-points, bands at 3 k-points): 23 s on 16 vCPUs (AMD EPYC).", "HSE06 single point (12 atoms, 20 k-points): 7 s on 16 vCPUs (AMD EPYC).", "HSE06+SOC single point (12 atoms, 20 k-points): 3.0 min on 16 vCPUs (Intel Xeon).", "Together these used 55 vCPU-minutes."]}}